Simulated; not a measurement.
{"step": "Al(C2H5)Cl2* → AlCl2* + C2H5*", "face": "NiAl(110)", "about": "Part of a network of reactions for the thermal atomic layer deposition of NiAl on itself. The slab was cut from the crystal at rev-vdW-DF2's lattice (a = 2.881 Å), and is 6.2 Å thick, with its lowest 50% of atoms held and Al and Ni outermost. In rev-vdW-DF2 it had the lowest surface energy of 8 endings of 5 low-index faces that aren't polar, each in its smallest cell, at chemical potentials midway between those of the film's equilibria with its two neighbouring solids. In rev-vdW-DF2's tests of this slab with Cl, CO and an adatom, a finer k-mesh than the energies' moved an energy of adsorption by up to 0.02 eV (1.2%), a wider cell (where the site was the same) by 0.01 eV (1.1%), and more held layers by 0.04 eV (2.9%), where the percentages are of those energies' mean size.", "method": "Plane-wave PAW DFT in our DFT code. rev-vdW-DF2 made the structures and vibrations, from starts that learned potentials proposed, and r²SCAN+rVV10, optB88-vdW and RPBE are single points on those structures. optB88-vdW is close kin to rev-vdW-DF2, so their agreement shows little, and RPBE has no dispersion, so it binds large fragments too weakly. A star marks what is adsorbed. Each fragment is alone in its cell on a clean face, where a film that grows is crowded and rough. Energies are electronic, with no zero-point energy unless they say so. The slab is Al32Ni32, with its lowest 32 atoms held, in a cell of 0.94 nm² by 25 Å, with a dipole correction. Its k-mesh is 2×2 shifted for structures and 3×3 for energies, which are extrapolated from a Gaussian smearing of 0.2 eV. Each energy had a search for lower electronic states. rev-vdW-DF2's also tested for a magnet, and the other methods have spin only where it found one. Wavenumbers are with the slab held still, so by the reduced mass the stretch of a bond to one of its atoms is too low, by up to about half where that atom is much the lighter. Reactants and products are each at their lowest found, and apart, from runs that aren't among those timed here. Free molecules and solids were relaxed in rev-vdW-DF2 too, in cells and meshes of their own, and each method has one cutoff for them and the slab. Atoms count as bonded within 1.22 times the sum of their covalent radii plus 0.1 Å, and hollows of different stacking aren't told apart.", "search": "The learned potential PET-MAD began 18 scans and 40 guesses with the bonds half made, and refined the lowest, which it also tried at 24 other places. Another learned potential climbed from 32 copies of the lowest tops. DFT tried 4 of the lowest paths, and a lower one may exist. Moves between sites and conformers are taken to be faster than the step. One calculator jumped between all these structures, which is the likely cause of any warning on its trajectory's energy.", "known_errors": ["Against 15 barriers of small molecules on Ru, Rh, Ir and NiAl, derived from measurements (three are those of functionals that match molecular beams, one of them RPBE), the mean absolute error was 0.41 eV (46% of the mean size) in rev-vdW-DF2, 0.50 (55%) in r²SCAN+rVV10, 0.35 (39%) in optB88-vdW and 0.16 (18%) in RPBE. On average rev-vdW-DF2 put the 7 from the gas 0.56 eV (77%) too low, the 5 splittings on the surface 0.29 eV (31%) too low and the 3 recombinations 0.28 eV (22%) too high. In rev-vdW-DF2, 29 differences between them of over 0.2 eV (0.87 on average) were 58% off, and 86% had the right sign. So rev-vdW-DF2 missed our pass mark (0.2 eV and 25%, with differences under 50% off and 85% right in sign). RPBE met it. Trends between faces are barely tested. No measured case had a halogen, a precursor or a large ligand, or was on Mo or a silicide.", "In all 26 whole reactions that were checked against tabulated enthalpies (of metal halides, carbonyls and RuO₄), all four methods put the way from the gaseous precursor to the film too far uphill, by a mean 1.6 to 1.9 eV a molecule (47% to 57% of the mean size). Their spread doesn't show this error, and how it's shared among the steps is unknown.", "A random 162 steps were searched again on PET-MAD alone, about three times as hard and from another seed. In rev-vdW-DF2 its top was over 0.1 eV lower (about 14% of a typical barrier) in 24, and that much higher in 11. Only 10 of the lower ones were converged saddles that lead to the products, and those were at most 0.5 eV lower.", "As a test of the program alone, VASP made r²SCAN+rVV10 single points on the same structures for 1099 steps of smaller fragments without spin. Its barriers differed from our DFT code's by a mean 0.004 eV (0.6% of their mean size), and by at most 0.03."], "outcome": "The top is a saddle that was converged on DFT's forces, with a negative curvature along its mode. DFT relaxations from its two sides gave the structures before and after it. Those could stop at 0.05 eV/Å, so either may be a shelf and no true minimum.", "top_above_the_reactants_eV": {"rev-vdW-DF2": 0.69, "r²SCAN+rVV10": 0.7, "optB88-vdW": 0.7, "RPBE": 0.74, "range": "0.05 eV, 7% of their mean size (0.01 eV without RPBE)"}, "top_above_the_free_molecule_eV": {"rev-vdW-DF2": -0.95, "r²SCAN+rVV10": -1.08, "optB88-vdW": -1.0, "RPBE": 0.14, "range": "1.22 eV, 154% of their mean size (0.13 eV without RPBE)", "signs": "differ, but only by RPBE's"}, "reaction_energy_eV": {"rev-vdW-DF2": 0.49, "r²SCAN+rVV10": 0.49, "optB88-vdW": 0.51, "RPBE": 0.42, "range": "0.09 eV, 19% of their mean size (0.02 eV without RPBE)", "signs": "agree"}, "rates": {"about": "By transition-state theory, at kT/h over the highest in free energy of the top and the two sides, with no tunnelling, diffusion or count of equivalent paths. Where two fragments meet, a constant is per site, and is to be multiplied by both coverages. The adsorbate's atoms vibrate harmonically on a rigid slab, with imaginary modes and those under 50 cm⁻¹ raised to that, which understates the entropy of what is loosely bound.", "°C": [200, 300, 400], "forward": {"rev-vdW-DF2_zero_point_change_to_the_top_eV": -0.02, "rev-vdW-DF2_prefactor_over_the_top_at_300_°C_per_s": "2.0e+12", "log10_rate_constant_per_s": {"rev-vdW-DF2": [5.1, 6.4, 7.3], "r²SCAN+rVV10": [5.0, 6.3, 7.2], "optB88-vdW": [5.0, 6.3, 7.2], "RPBE": [4.7, 6.0, 6.9], "range": [0.4, 0.4, 0.4], "range_without_RPBE": [0.1, 0.1, 0.1]}}, "backward": {"rev-vdW-DF2_zero_point_change_to_the_top_eV": -0.01, "rev-vdW-DF2_prefactor_over_the_top_at_300_°C_per_s": "7.5e+11", "log10_rate_constant_per_s": {"rev-vdW-DF2": [9.8, 10.2, 10.4], "r²SCAN+rVV10": [9.7, 10.1, 10.3], "optB88-vdW": [9.9, 10.3, 10.5], "RPBE": [8.6, 9.2, 9.6], "range": [1.3, 1.1, 0.9], "range_without_RPBE": [0.2, 0.2, 0.2]}}, "from_the_gas": {"about": "Of an ideal gas that is trapped at every collision, and then either leaves or takes this step, on 15 sites a nm².", "collisions_per_site_and_s_at_10_Pa": [7200.0, 6500.0, 6000.0], "log10_chance_per_collision": {"rev-vdW-DF2": [0.0, 0.0, 0.0], "r²SCAN+rVV10": [0.0, 0.0, 0.0], "optB88-vdW": [0.0, 0.0, 0.0], "RPBE": [-7.1, -6.7, -6.4], "range": [7.1, 6.7, 6.4], "range_without_RPBE": [0.0, 0.0, 0.0]}}}, "in_rev-vdW-DF2": {"apart": {"Al(C2H5)Cl2*": "Al to 2 Al and 1 Ni; Cl to 1 Al (×2)", "AlCl2*": "Al to 2 Al and 2 Ni; Cl to 1 Al", "C2H5*": "C to 1 Al"}, "along_the_path": {"before": {"eV_against_the_top_on_the_structures_mesh": -0.69, "parting_Al1–C2_Å": 1.97, "bonded": "Al to 2 Al and 1 Ni; Cl to 1 Al (×2)"}, "top": {"eV_against_the_top_on_the_structures_mesh": 0.0, "parting_Al1–C2_Å": 2.89, "bonded": "Al to 3 Al and 1 Ni; C to 1 Al; Cl to 1 Al"}, "after": {"eV_against_the_top_on_the_structures_mesh": -0.19, "parting_Al1–C2_Å": 3.94, "bonded": "Al to 2 Al and 2 Ni; C to 1 Al; Cl to 1 Al"}}, "at_the_top": {"bonds_to_the_slab_Å": {"Al1–Ni(s)": [2.26], "Al1–Al(s)": [2.96, 3.12, 3.16], "C2–Al(s)": [2.07], "Cl10–Al(s)": [2.63]}, "own_bonds_Å": {"C2–C5": 1.53, "Al1–Cl9": 2.12, "Al1–Cl10": 2.22}, "bader_charge_e": -0.28, "bader_charges_e": {"Al1": 2.04, "C2": -0.6, "C5": 0.03, "Cl9": -0.8, "Cl10": -0.83}, "work_function_eV": {"clean": 4.89, "with_it": 5.14}, "d_band_centre_of_the_bonded_atoms_when_clean_eV": -1.53, "largest_move_of_a_slab_atom_Å": 0.37, "wavenumbers_cm-1": "70i 38 52 54 87 95 111 122 180 208 222 236 388 398 517 537 866 932 977 1154 1192 1351 1365 1424 1437 2798 2905 2915 2971 2987", "structure_Å": "Al1 0.00 0.00 2.02; C2 0.29 -2.84 2.42; H3 -0.63 -3.45 2.51; H4 0.02 -1.94 3.02; C5 1.47 -3.53 3.10; H6 1.65 -4.52 2.65; H7 1.30 -3.67 4.18; H8 2.40 -2.95 2.99; Cl9 -1.28 0.54 3.62; Cl10 2.12 0.05 2.67; Al(s) -1.19 2.10 -0.02; Al(s) 2.21 -0.28 0.06; Al(s) 0.47 -2.61 0.37; Ni(s) -0.35 -0.23 -0.21"}}, "notes": ["No barrier was sought between the gas and its adsorbed state."], "run_times": ["a search for a fragment's poses with the learned potential PET-MAD (74 atoms): 479 s on 16 vCPUs (Intel Xeon).", "a search for a step's saddles with the learned potential PET-MAD (74 atoms): 1,393 s on 16 vCPUs (Intel Xeon).", "rev-vdW-DF2 search for a saddle and its ends in our DFT code, with the learned potential PET-MAD choosing the steps, 2 runs (74 atoms): 457 to 1,213 s each on 16 vCPUs (AMD EPYC, Intel Xeon).", "rev-vdW-DF2 relaxation of a slab in our DFT code (64 atoms): 23 s on 16 vCPUs (AMD EPYC).", "rev-vdW-DF2 single point on a slab in our DFT code, with a search for lower electronic states, 3 runs (64 to 74 atoms): 12 to 336 s each on 16 vCPUs (AMD EPYC, Intel Xeon).", "r²SCAN+rVV10 single point on a slab in our DFT code, with a search for lower electronic states, 2 runs (64 to 74 atoms): 68 to 169 s each on 16 vCPUs (AMD EPYC, Intel Xeon).", "optB88-vdW single point on a slab in our DFT code, with a search for lower electronic states, 2 runs (64 to 74 atoms): 25 to 39 s each on 16 vCPUs (AMD EPYC).", "RPBE single point on a slab in our DFT code, with a search for lower electronic states, 2 runs (64 to 74 atoms): 17 to 87 s each on 16 vCPUs (AMD EPYC, Intel Xeon).", "searches for saddles and their ends with a learned potential, and not DFT (74 atoms): 26 s on one shared H100.", "rev-vdW-DF2 force constants of an adsorbate by finite differences in our DFT code, 2 runs (74 atoms): 247 to 287 s each on 16 vCPUs (AMD EPYC)."]}